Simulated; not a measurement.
{"what": "The passage of one Hf atom through graphene with a six-atom hole (one ring) whose 6 rim atoms are replaced by N.", "series": ["Metals through graphene with a six-atom hole (one ring) whose 6 rim atoms are replaced by N (the metal changes)", "Hf through openings in graphene (the opening changes)"], "method": "Plane-wave PAW DFT in our DFT code, with a smooth cutoff about 510 eV, Gaussian smearing of 0.05 eV, a dipole correction and a search for lower electronic states at each minimum and top. Structures, and every value that names no other method, are from r²SCAN+rVV10 on a shifted 2×2 k-mesh, at its own lattice constant. The values of HSE06+rVV10, rev-vdW-DF2, RPBE are single points at those structures, and not their own minima or saddles. HSE06's rVV10 has our DFT code's own fitted damping. RPBE has no dispersion. Each value under energies includes the change that r²SCAN+rVV10 gave on a shifted 4×4 k-mesh. The periodic cell is neutral, with one guest, and the sheet free-standing, with no substrate, metal film or field. Energies are static, with no zero-point or thermal terms, and with collinear spin and no spin–orbit coupling.", "search": "The learned potential PET-MAD-S 1.6 proposed the structures: it dropped the atom on up to ten spots of each face (or of one, where they're alike) and put it at 16 random places in the sheet, all within 3.4 Å of the defect's middle. The minima and tops given here were then relaxed in r²SCAN+rVV10, with every atom free and the cell fixed, the tops by a climbing elastic band. The atom was also dropped into the widest channel in r²SCAN+rVV10 itself. The path is the lowest over all those hops, which may be joined through copies by symmetry. Hops that looked far lower than the highest weren't climbed. No path was tried on which the atom stays behind in place of one of the sheet's, so a lower route may exist.", "lab_check": "The barriers are unchecked, as we found no measured one for a metal's passage through a known opening. Against related measurements, mostly on supported sheets or bulk crystals, r²SCAN+rVV10 missed two of our marks. Taking a top under the free atom's energy plus 0.3 eV as passable, it gave 4 of 5 reported outcomes (3 of them inferred with DFT's help), but not the only one that was blocked, Au at bilayer silica. For K on graphene it gave a binding 46% (0.46 eV) stronger, and a height just over 7% lower, than those on graphite, against marks of 25% and 7%. It met our marks on 6 bond lengths in graphene's holes (1.2% off on average; 4 are EXAFS fits of N-doped carbon powders) and on adatoms' sites and magnetism (5 of 6 right, but not Co's site).", "known_errors": "The search can miss a lower path or minimum. A second one, with other random starts and twice the effort, moved 5 of 58 random cases' barriers by over 0.1 eV: one down by 0.4 eV (53%), and four up by 8 to 14%. Another learned potential led DFT to a barrier over 0.1 eV lower in 2 of 27 (by 4 to 5%), and to such a deeper minimum in 1 of 28 (by 7% of its binding). Cells about twice as large moved 10 barriers by 0.05 eV on average (1.5% of their mean, but 45% of the smallest), and their binding energies by up to 7%, though the cases that depend most on the k-mesh weren't among them. In 4 cases VASP, on the same structures, differed by up to 0.02 eV in the barrier (at most 8%) and up to 0.13 eV in the binding energy (29% of that one).", "definitions": "A minimum counts if the guest has pulled none of the sheet's atoms from its place and lies within 4.2 Å of the defect's axis, or else only where no other was found. A landing is the lowest such one that an atom dropped from that side relaxed into, which can lie within the sheet, or at which the proposed paths stopped at over 0.5 Å from the middle on that side, if the way from there has the same top. A barrier is the path's top over that landing, so it leaves out the energy to get away again afterwards. The binding energy is the free atom's and the empty sheet's, less that of the deepest minimum that counts, which needn't lie on the path. A height is over the sheet's middle plane, as that lies about the atom. The solid metal is hcp Hf.", "empty_sheet": {"cell": "C60N6", "unstrained_lattice_constant_A": 2.455, "faces_are_alike": true, "widest_straight_channel_radius_to_the_nuclei_A": 2.84, "buckling_A": 0.01, "cell_moment_muB": {"r²SCAN+rVV10": 0.0, "HSE06+rVV10": 0.0, "rev-vdW-DF2": 0.0, "RPBE": 0.0}, "work_function_of_the_upper_face_eV": 4.77, "about": "This is the lowest form that was found from starts near the plain cut. One whose atoms have hopped to other sites could be lower.", "largest_move_as_the_opening_relaxed_A": 0.07}, "free_atom_moment_muB": {"r²SCAN+rVV10": 2.0, "HSE06+rVV10": 2.0, "rev-vdW-DF2": 2.0, "RPBE": 2.0}, "outcome": "From above the atom relaxes as far as it does from below, so no barrier was found on the way in. What holds it back is the depth of its minimum. In r²SCAN+rVV10 the opening holds the atom 6.6 eV more tightly than the perfect sheet does, so getting away costs more than passing.", "energies": {"barrier_from_above_eV": {"r²SCAN+rVV10": 0.0}, "binding_energy_eV": {"r²SCAN+rVV10": 8.29, "HSE06+rVV10": 7.88, "rev-vdW-DF2": 8.09, "RPBE": 7.33}, "deepest_minimum_over_the_solid_metal_eV": {"r²SCAN+rVV10": -1.6}, "deepest_minimum_over_an_adatom_on_the_perfect_sheet_eV": {"r²SCAN+rVV10": -6.65, "HSE06+rVV10": -6.25, "rev-vdW-DF2": -6.48, "RPBE": -6.44}}, "agreement": {"binding_energy": "The 4 functionals span 0.96 eV (12% of r²SCAN+rVV10's value), and agree on the sign."}, "landing_from_above": {"height_A": -0.0, "nearest_neighbours_A": {"N": [2.16, 2.25]}, "guest_hirshfeld_moment_muB": 1.18, "guest_bader_charge_e": 1.86, "largest_move_of_a_sheet_atom_A": 0.11, "cell_moment_muB": {"r²SCAN+rVV10": 1.96, "HSE06+rVV10": 2.0, "rev-vdW-DF2": 1.85, "RPBE": 1.88}, "about_the_moments": "On the finer k-mesh r²SCAN+rVV10 gives the cell 1.73 μB, so these moments, and the splitting of any levels, come partly from the coarser one.", "work_function_of_the_upper_face_eV": 4.13}, "structures": {"about": "Cartesian positions in Å, from r²SCAN+rVV10, of the guest and of 24 of the sheet's atoms about its way.", "cell": [[14.728, 0.0, 0.0], [-7.364, 12.755, 0.0], [0.0, 0.0, 14.0]], "empty": ["C -1.16 3.50 0.00", "N 0.00 2.84 0.00", "C -1.22 4.94 0.00", "C 2.45 -2.76 0.00", "N 2.46 -1.42 0.00", "N 2.46 1.42 -0.01", "C 3.62 0.74 -0.01", "C 1.16 3.50 -0.01", "C 2.45 2.76 -0.01", "C 3.62 -0.74 -0.01", "C -3.67 -3.53 0.00", "C -4.89 -1.41 0.00", "C -4.89 1.41 0.00", "C -3.62 0.74 0.01", "C -1.22 -4.94 0.01", "C -2.45 -2.76 0.01", "C -1.16 -3.50 0.01", "C -3.62 -0.74 0.01", "N -2.46 -1.42 0.01", "N -2.46 1.42 0.00", "C -3.66 3.53 0.00", "C -2.45 2.76 0.00", "N 0.00 -2.84 0.00", "C 1.16 -3.50 0.00"], "landing_from_above": ["Hf -0.64 -0.09 0.00", "C -1.18 3.48 0.00", "N -0.01 2.77 0.00", "C -1.22 4.92 0.00", "C 2.44 -2.75 0.00", "N 2.44 -1.40 0.00", "N 2.44 1.41 0.00", "C 3.61 0.74 0.00", "C 1.17 3.47 0.00", "C 2.44 2.76 0.00", "C 3.61 -0.73 0.00", "C -3.65 -3.51 0.00", "C -4.89 -1.41 0.01", "C -4.88 1.40 0.01", "C -3.64 0.70 0.01", "C -1.22 -4.92 -0.01", "C -2.43 -2.77 0.00", "C -1.19 -3.48 0.00", "C -3.65 -0.71 0.01", "N -2.39 -1.35 0.00", "N -2.39 1.33 0.00", "C -3.64 3.50 0.00", "C -2.42 2.75 0.00", "N -0.02 -2.75 0.00", "C 1.16 -3.45 0.00"]}, "run_times": ["relaxation with r²SCAN+rVV10 in our DFT code (2 atoms): 4 s on 8 vCPUs (AMD EPYC).", "starting structures, relaxed by the learned potential PET-MAD-S 1.6 (66 atoms): 56 s on 4 vCPUs (AMD EPYC).", "r²SCAN+rVV10 relaxations in our DFT code, with searches for lower electronic states, 8 runs (66 to 67 atoms): 69 to 894 s each on 16 vCPUs (AMD EPYC, AMD EPYC 9755, Intel Xeon).", "a search for resting places and paths, by the learned potential PET-MAD-S 1.6 (67 atoms): 149 s on 8 vCPUs (AMD EPYC).", "single points in our DFT code, with searches for lower electronic states, by r²SCAN+rVV10, rev-vdW-DF2, RPBE, 3 runs (1 to 67 atoms): 52 to 533 s each on 16 vCPUs (AMD EPYC, Intel Xeon).", "HSE06+rVV10 single point in our DFT code, started from r²SCAN+rVV10's, with searches for lower electronic states (67 atoms): 1,852 s on 16 vCPUs (Intel Xeon).", "HSE06+rVV10 single point in our DFT code, started from r²SCAN+rVV10's, with searches for lower electronic states, 2 runs (1 to 66 atoms): 15 to 32 s each on one H200.", "r²SCAN+rVV10 relaxation of the solid metal in our DFT code (2 atoms): 15 s on 8 vCPUs (AMD EPYC)."]}